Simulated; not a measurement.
{"formula": "Nb4Ru4Ir5", "space_group": "I4/m", "property": "Mössbauer parameters", "of": {"nucleus": "99Ru"}, "method": {"name": "r²SCAN", "program": "dft", "known_error": "In our tests its isomer shifts missed 11 measured ones by 0.06 mm/s on average, of a range of 1.9."}, "notes": ["The parameters are for atoms at rest. Velocities are for the γ ray of 89.4 keV. The coupling is eQVzz, for the excited level's tabulated quadrupole moment Q of +231 mb (Stone, IAEA, INDC(NDS)-0833, 2021).", "The isomer shift is against Ru metal, from the density at the nucleus by a straight line that is fitted to the measured shifts of 11 sites. Four of those are complex ions, which we calculated in salts of our own choice. We haven't compared this nucleus's calculated couplings with measured ones.", "Spin–orbit coupling is left out, which can move the gradients at and beside Ir. In our tests it moved some heavy elements' by next to nothing, and Bi's in Bi₂Se₃ by over half."], "values": {"sites": {"Ru": {"isomer_shift_mm_per_s": -0.04, "quadrupole_coupling_mm_per_s": -0.23, "Vzz_1e21_V_per_m2": -3.01, "asymmetry": 0.38, "Vzz_axis": "at right angles to c (along its bonds to Ir and Nb)"}}}, "structure": {"cell": {"a": 10.039, "c": 3.89}, "sites": [["Nb", "8h", 0.1367, 0.2307, 0], ["Ru", "8h", 0.0768, 0.6057, 0], ["Ir", "2a", 0, 0, 0], ["Ir", "8h", 0.3081, 0.4569, 0]], "relaxed_in": "r²SCAN", "starting_structure": "a calculated one from the Alexandria database"}, "ground_state": {"method": "r²SCAN", "program": "dft", "energy_above_hull_meV_per_atom": 84, "magnetic_order": "none"}, "notes_on_the_results": {"notes": ["By Löwdin's projections, Ru's d orbitals hold 7.24 electrons, and dxy + dx²−y² − (dxz + dyz)/2 − dz² is −0.06, with z along the axis of Vzz. These counts move charge from anions to cations, so they compare only between sites with like neighbours, and to about 0.03 electron. A positive imbalance makes Vzz more positive, but uneven p orbitals, which aren't counted, often outweigh it."]}, "run_times": {"this_property": ["r²SCAN single point with electric field gradients, 2 runs (13 atoms): 15 s (648 k-points) and 27 s (1,029 k-points) on 16 vCPUs (Intel Xeon).", "r²SCAN single point (13 atoms, 648 k-points): 28 s on 16 vCPUs (Intel Xeon).", "Together these used 19 vCPU-minutes."]}}